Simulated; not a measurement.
{"material": "amorphous SiO₂/largely crystalline HfO₂ with an oxide layer of 75% Tb and 25% P", "family": "dipole layers between amorphous silica and largely crystalline hafnia", "design": {"dopant": "Tb", "codopant": "P", "share": 25}, "added_cations_1e14_per_cm2": {"P": 1.81, "Tb": 5.44}, "method": "Learned potentials made this structure. NEP89 quenched the two films, and PET-MAD relaxed them, and then, with every mass set to 25 u, melted the middle of the stack at 5000 K, held it at 3200 K for 4.5 ps, cooled it to 1400 K in 9 ps and then to 100 K, and relaxed it. r²SCAN in our DFT code at 500 eV (PAW, Γ point, dipole correction) then relaxed it for up to 12 steps, towards 0.12 eV/Å. Atoms tagged 0 stayed where the potentials put them, and those tagged 2 moved as one body. The undoped stacks' and crystalline oxides' values were calculated beforehand in our DFT code, with the same PAW files. A threshold shift is the vacuum step of a blank, which is the same stack with a layer of HfO₂, less this stack's. The learned potential is poor for open 4f shells, so it melted Y in place of Tb, and only the DFT relaxation tells the two apart. There Tb is trivalent, with its 4f electrons held in the core, so their levels are left out of the gap. In trials with P alone, no chain of bonds joined the silica to the hafnia in 3 of 16 cells. The shift of such a cell is that of two separate faces with the oxide between them, and not of a bonded gate stack.", "check_against_measurements": "This method missed its check: for six elements, differences between mean shifts were 0.32 V off, where 0.25 was allowed and predicting no change gives 0.44. That supports a large change's direction, and not its size. The other quantities are unchecked. No measured shift was compared for P. No measured shift was compared for Tb.", "limits": "There is no silicon channel, gate metal or fixed charge, and the layer was put at the interface by hand. The potentials have no explicit long-range electrostatics. PET-MAD's energies favour large dipoles more than r²SCAN's do, so it probably exaggerates differences between layers. The slab's free faces can set its gap. The melt's height is fixed by an assumed volume for each oxide, which the added thickness mostly repeats.", "note": "This is one small glass. Its step scatters from glass to glass by 0.6 to 1.2 V, depending on the layer, so only the mean of many is a prediction. A state's shares are as our DFT code divides it among the atoms, and another division would give other shares.", "caution": "Some of these results are doubtful; see the notes after them.", "zero_of_the_shifts": "The blank only adds HfO₂ to HfO₂, which should shift nothing, yet its vacuum step lies 0.26 ± 0.05 V from that of the stack with no layer, for an unknown cause. So the zero of these shifts is unsure by about that much, and those from the blank were mostly more negative than the measured ones.", "threshold_shift_of_all_cells_V": {"mean": -0.314, "standard_error": 0.079, "cells": 126, "mean_from_the_stack_with_no_layer": -0.048}, "r2SCAN": {"vacuum_step_hafnia_less_silica_eV": 0.27, "slab_gap_eV": 3.874, "highest_filled_state_shares": {"O": 0.96, "Si": 0.0, "Hf": 0.04, "P": 0.0, "Tb": 0.0}, "lowest_empty_state_shares": {"O": 0.59, "Si": 0.16, "Hf": 0.17, "P": 0.0, "Tb": 0.08}, "threshold_shift_V": -1.795, "largest_force_left_eV_per_angstrom": 0.07, "dopants": {"P": {"effective_coordination_number": 3.97, "oxygen_bond_angstrom": 1.544, "share_of_its_oxygens_on_Si": 0.12, "share_of_its_oxygens_on_Hf": 0.5}, "Tb": {"effective_coordination_number": 5.37, "oxygen_bond_angstrom": 2.296, "share_of_its_oxygens_on_Si": 0.27, "share_of_its_oxygens_on_Hf": 0.65}}, "Si_O_Si_bridges": 43, "oxygens_on_one_Si": 10, "O_O_bonds": 0}, "structure_from_the_learned_potentials": {"cell_angstrom": [10.5, 10.5, 30.0], "elements": "O Si Si O O O Si O O O O Si O Si Si O Si Si O O O Si Si O O O O O O O O O Si O O O Si Si O O O Si O O O O Si O Si O Si O O O O Si O O Si Si O O Si Si O O Si O Si O O O Hf O O Hf O O Hf O O O Hf Hf Hf O O Hf O O Hf O O Hf O O O Hf O O O O O O Hf Hf O O O O O O O O O O O Hf Hf O O O O O O Hf Hf O O Hf O O Hf Hf Hf O O O O Hf O Hf Hf Hf P Tb O O O O Tb O O O Tb O Tb O O Tb Tb O O P O O", "tags": "1101111001111010111110111011011110010100000000110000011001111100100100001221221122211221221112221111111221112112122212211121221222112222211112211111111111111111111111", "positions_angstrom": [[1.634, 2.59, 9.746], [1.828, 8.085, 9.673], [0.545, 3.571, 9.1], [0.828, 2.194, 12.164], [10.122, 4.281, 10.252], [8.694, 2.725, 11.829], [4.882, 2.67, 11.946], [4.433, 6.752, 5.513], [5.133, 9.379, 6.009], [7.965, 9.099, 10.201], [4.864, 5.516, 9.826], [0.19, 8.03, 12.254], [9.587, 1.127, 13.685], [8.955, 9.348, 7.149], [5.058, 0.067, 13.843], [5.259, 4.156, 5.569], [9.118, 1.595, 15.199], [8.01, 7.715, 11.011], [0.628, 9.267, 13.133], [5.272, 2.171, 10.414], [5.708, 3.943, 12.51], [8.358, 6.497, 8.403], [3.756, 9.942, 11.356], [5.004, 1.513, 13.064], [3.307, 3.161, 11.797], [4.256, 7.725, 7.95], [8.66, 6.632, 9.984], [8.51, 5.173, 12.288], [6.817, 6.023, 8.327], [6.538, 9.95, 13.629], [9.034, 7.932, 12.266], [6.62, 7.455, 11.802], [5.821, 0.789, 9.683], [9.848, 2.943, 8.126], [9.446, 10.3, 8.363], [4.017, 9.62, 12.934], [4.066, 5.213, 5.947], [2.135, 2.175, 11.233], [5.896, 3.523, 7.979], [5.955, 1.586, 6.054], [10.474, 4.151, 5.836], [6.244, 3.152, 6.433], [1.408, 8.662, 8.186], [2.59, 8.597, 5.946], [10.284, 9.016, 6.224], [8.441, 7.936, 7.723], [8.664, 4.193, 11.042], [9.68, 0.471, 10.988], [6.064, 0.06, 6.667], [7.864, 3.404, 6.247], [1.165, 8.214, 6.653], [2.559, 4.74, 5.499], [1.379, 4.453, 8.002], [7.428, 1.003, 9.66], [2.785, 0.711, 11.154], [1.242, 4.994, 6.451], [0.971, 6.608, 6.482], [2.467, 6.579, 9.492], [9.822, 1.598, 12.164], [8.682, 10.49, 9.8], [5.204, 10.151, 10.657], [7.312, 4.224, 10.072], [9.262, 3.897, 6.911], [3.867, 6.323, 8.74], [3.03, 8.763, 10.528], [5.434, 0.229, 8.167], [4.122, 8.143, 6.352], [0.549, 8.08, 10.658], [6.134, 4.733, 9.04], [9.126, 5.378, 7.553], [7.634, 10.082, 6.51], [3.843, 5.244, 7.546], [5.598, 8.975, 17.392], [5.551, 7.645, 22.684], [5.55, 10.368, 22.491], [2.9, 0.937, 17.03], [9.05, 7.644, 22.683], [7.302, 5.158, 24.445], [9.114, 5.35, 20.344], [5.629, 8.852, 19.665], [9.053, 10.368, 22.491], [0.3, 2.718, 24.495], [9.05, 3.866, 24.072], [9.131, 0.21, 20.416], [7.293, 8.159, 13.908], [3.8, 5.159, 24.446], [9.048, 2.394, 22.683], [6.689, 6.274, 16.357], [3.8, 7.967, 24.498], [7.3, 2.717, 24.501], [8.758, 9.454, 17.67], [0.345, 1.183, 20.872], [7.243, 0.81, 20.833], [9.052, 9.115, 24.074], [0.301, 7.967, 24.497], [0.301, 10.409, 24.448], [8.929, 8.347, 14.847], [1.992, 2.274, 20.24], [8.479, 5.599, 15.811], [7.421, 6.439, 20.733], [9.177, 0.91, 18.56], [4.732, 0.285, 15.431], [1.612, 1.735, 18.361], [0.299, 5.159, 24.446], [2.051, 3.865, 24.072], [0.293, 9.352, 15.15], [7.902, 3.557, 20.204], [7.554, 3.206, 17.802], [7.3, 10.408, 24.448], [5.058, 6.836, 17.912], [1.201, 5.244, 14.979], [9.052, 5.118, 22.488], [5.818, 2.218, 19.158], [2.051, 10.367, 22.491], [5.551, 5.119, 22.489], [5.551, 2.394, 22.685], [5.968, 8.104, 15.575], [5.551, 3.865, 24.072], [7.3, 6.53, 22.972], [3.719, 1.186, 20.806], [0.567, 3.82, 20.13], [0.264, 6.405, 20.817], [2.051, 2.393, 22.683], [9.1, 8.998, 19.581], [3.801, 2.718, 24.498], [3.8, 1.278, 22.974], [5.4, 0.342, 20.156], [7.301, 7.966, 24.499], [2.05, 5.118, 22.489], [2.051, 9.114, 24.073], [3.16, 3.849, 19.71], [3.788, 6.467, 20.695], [0.3, 6.529, 22.971], [5.551, 9.115, 24.074], [0.299, 1.279, 22.972], [2.05, 7.645, 22.681], [3.8, 10.409, 24.449], [1.962, 5.753, 18.154], [3.878, 2.621, 16.792], [1.968, 5.455, 20.13], [5.712, 4.552, 16.261], [7.3, 1.279, 22.974], [3.8, 6.53, 22.971], [5.588, 6.822, 19.906], [1.75, 6.404, 14.171], [9.885, 2.901, 18.096], [4.245, 10.436, 18.164], [10.388, 8.441, 17.019], [1.542, 7.62, 15.116], [9.32, 0.181, 15.973], [6.033, 1.97, 16.572], [9.522, 5.2, 18.422], [6.874, 10.467, 17.414], [1.712, 0.095, 15.753], [3.947, 4.646, 17.676], [9.952, 2.755, 15.935], [5.038, 5.976, 12.503], [3.184, 6.242, 13.662], [7.414, 7.866, 17.666], [0.056, 6.262, 16.759], [7.764, 4.322, 14.107], [0.853, 6.654, 12.878], [6.492, 6.181, 14.14], [6.803, 3.425, 19.138], [5.921, 4.706, 19.119], [7.592, 2.193, 15.021]]}, "structure_after_r2SCAN": {"cell_angstrom": [10.5, 10.5, 30.0], "elements": "O Si Si O O O Si O O O O Si O Si Si O Si Si O O O Si Si O O O O O O O O O Si O O O Si Si O O O Si O O O O Si O Si O Si O O O O Si O O Si Si O O Si Si O O Si O Si O O O Hf O O Hf O O Hf O O O Hf Hf Hf O O Hf O O Hf O O Hf O O O Hf O O O O O O Hf Hf O O O O O O O O O O O Hf Hf O O O O O O Hf Hf O O Hf O O Hf Hf Hf O O O O Hf O Hf Hf Hf P Tb O O O O Tb O O O Tb O Tb O O Tb Tb O O P O O", "tags": "1101111001111010111110111011011110010100000000110000011001111100100100001221221122211221221112221111111221112112122212211121221222112222211112211111111111111111111111", "positions_angstrom": [[1.642, 2.59, 9.724], [1.803, 8.047, 9.646], [0.545, 3.571, 9.1], [0.838, 2.21, 12.141], [10.121, 4.284, 10.239], [8.71, 2.702, 11.79], [4.874, 2.608, 11.932], [4.433, 6.752, 5.513], [5.133, 9.379, 6.009], [7.975, 9.098, 10.196], [4.863, 5.507, 9.816], [0.165, 7.925, 12.161], [9.591, 0.984, 13.546], [8.955, 9.348, 7.149], [5.025, -0.04, 13.747], [5.259, 4.156, 5.569], [9.095, 1.473, 15.036], [7.991, 7.694, 10.97], [0.639, 9.157, 13.014], [5.254, 2.132, 10.392], [5.751, 3.84, 12.479], [8.358, 6.497, 8.403], [3.712, 9.91, 11.308], [4.935, 1.432, 13.027], [3.318, 3.144, 11.769], [4.256, 7.725, 7.95], [8.672, 6.616, 9.967], [8.492, 5.152, 12.264], [6.817, 6.023, 8.327], [6.507, 9.882, 13.488], [9.014, 7.872, 12.223], [6.585, 7.421, 11.697], [5.813, 0.758, 9.685], [9.848, 2.943, 8.126], [9.446, 10.3, 8.363], [3.957, 9.539, 12.867], [4.066, 5.213, 5.947], [2.141, 2.168, 11.211], [5.896, 3.523, 7.979], [5.955, 1.586, 6.054], [10.474, 4.151, 5.836], [6.244, 3.152, 6.433], [1.408, 8.662, 8.186], [2.59, 8.597, 5.946], [10.284, 9.016, 6.224], [8.441, 7.936, 7.723], [8.663, 4.179, 11.029], [9.744, 0.488, 10.891], [6.064, 0.06, 6.667], [7.864, 3.404, 6.247], [1.165, 8.214, 6.653], [2.559, 4.74, 5.499], [1.379, 4.453, 8.002], [7.418, 0.981, 9.661], [2.762, 0.692, 11.107], [1.242, 4.994, 6.451], [0.971, 6.608, 6.482], [2.454, 6.549, 9.464], [9.849, 1.582, 12.09], [8.684, 10.486, 9.786], [5.174, 10.109, 10.627], [7.311, 4.209, 10.054], [9.262, 3.897, 6.911], [3.867, 6.323, 8.74], [2.99, 8.736, 10.487], [5.434, 0.229, 8.167], [4.122, 8.143, 6.352], [0.491, 8.006, 10.567], [6.134, 4.733, 9.04], [9.126, 5.378, 7.553], [7.634, 10.082, 6.51], [3.843, 5.244, 7.546], [5.526, 8.865, 17.206], [5.558, 7.5, 22.404], [5.557, 10.224, 22.21], [2.902, 0.842, 16.807], [9.058, 7.5, 22.402], [7.31, 5.014, 24.165], [9.12, 5.229, 20.099], [5.588, 8.721, 19.423], [9.06, 10.223, 22.211], [0.307, 2.573, 24.215], [9.058, 3.721, 23.792], [9.14, 0.046, 20.157], [7.267, 8.099, 13.808], [3.807, 5.014, 24.165], [9.056, 2.249, 22.402], [6.659, 6.173, 16.191], [3.807, 7.822, 24.217], [7.308, 2.572, 24.22], [8.727, 9.29, 17.439], [0.348, 1.05, 20.579], [7.255, 0.672, 20.556], [9.059, 8.97, 23.794], [0.308, 7.822, 24.217], [0.309, 10.265, 24.168], [8.865, 8.326, 14.792], [2.005, 2.149, 20.018], [8.478, 5.54, 15.679], [7.427, 6.316, 20.47], [9.13, 0.758, 18.319], [4.684, 0.11, 15.328], [1.608, 1.63, 18.122], [0.307, 5.015, 24.165], [2.059, 3.72, 23.792], [0.313, 9.253, 15.03], [7.902, 3.431, 19.969], [7.585, 3.075, 17.565], [7.308, 10.263, 24.168], [5.014, 6.702, 17.668], [1.22, 5.091, 14.783], [9.06, 4.974, 22.208], [5.821, 2.119, 18.901], [2.059, 10.223, 22.21], [5.559, 4.974, 22.209], [5.559, 2.249, 22.405], [5.919, 8.012, 15.396], [5.559, 3.721, 23.792], [7.308, 6.385, 22.692], [3.729, 1.078, 20.544], [0.582, 3.695, 19.916], [0.269, 6.293, 20.544], [2.059, 2.249, 22.402], [9.091, 8.834, 19.331], [3.808, 2.573, 24.218], [3.808, 1.134, 22.693], [5.406, 0.213, 19.927], [7.309, 7.822, 24.219], [2.057, 4.974, 22.209], [2.058, 8.97, 23.793], [3.164, 3.722, 19.456], [3.788, 6.331, 20.418], [0.307, 6.384, 22.691], [5.559, 8.971, 23.794], [0.307, 1.134, 22.692], [2.058, 7.501, 22.401], [3.808, 10.264, 24.168], [1.956, 5.609, 17.909], [3.852, 2.515, 16.516], [1.968, 5.328, 19.895], [5.767, 4.398, 16.007], [7.307, 1.135, 22.694], [3.808, 6.385, 22.691], [5.596, 6.694, 19.664], [1.738, 6.276, 14.003], [9.926, 2.744, 17.902], [4.247, 10.379, 17.971], [10.426, 8.324, 16.852], [1.528, 7.483, 14.95], [9.377, 0.102, 15.84], [6.016, 1.824, 16.415], [9.53, 5.032, 18.194], [6.854, 10.304, 17.193], [1.724, 0.013, 15.52], [3.929, 4.516, 17.454], [9.874, 2.717, 15.691], [5.063, 5.877, 12.426], [3.168, 6.16, 13.483], [7.357, 7.718, 17.496], [0.074, 6.124, 16.57], [7.775, 4.186, 14.09], [0.821, 6.528, 12.725], [6.512, 6.105, 14.018], [6.828, 3.311, 18.887], [5.952, 4.599, 18.841], [7.553, 1.99, 14.838]]}, "notes_on_the_results": {"known_limit": "Where our DFT code holds a lanthanide's 4f shell in the core, it uses pslibrary's PAW files with an added f projector. That projector was set by agreement with VASP, so a repeat in VASP isn't wholly independent. "}, "run_times": ["melt and quench of 2 cells with the learned potential PET-MAD, 64 runs (166 atoms): 2,420 to 5,360 s each on 4 vCPUs (AMD EPYC, Intel Xeon).", "r²SCAN relaxation in our DFT code, 128 runs (166 atoms): 146 to 1,028 s each on 16 vCPUs (AMD EPYC, Intel Xeon).", "HSE06 single point in our DFT code, 4 runs (166 atoms): 544 to 955 s each on 16 vCPUs (AMD EPYC, Intel Xeon)."]}